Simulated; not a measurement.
{"formula": "Ca2AgGa7", "space_group": "P-4m2", "property": "plasma frequency and Fermi velocity", "method": {"name": "r²SCAN", "program": "The DFT code and BoltzTraP2 26.3.1", "known_error": "In our tests on 28 metals, its plasma frequencies missed the measured ones by 13% in the median and were mostly too high, most of all in the magnets Fe and FeSn, at 1.7 and 2.6 times the measured."}, "notes": ["The sums over the Fermi surface are at 300 K, without spin–orbit coupling. The plasma frequency is Drude's, unscreened. All electrons are taken to have one mean free path λ, which isn't calculated. Correlations that make electrons heavier are left out."], "caution": "Some of these results are doubtful; see the notes after them.", "structure": {"cell": {"a": 4.254, "c": 10.939}, "sites": [["Ca", "2g", 0, 0.5, 0.2491], ["Ag", "1a", 0, 0, 0], ["Ga", "1b", 0.5, 0.5, 0], ["Ga", "1c", 0.5, 0.5, 0.5], ["Ga", "1d", 0, 0, 0.5], ["Ga", "2g", 0, 0.5, 0.6368], ["Ga", "2g", 0, 0.5, 0.8619]], "relaxed_in": "r²SCAN", "starting_structure": "a calculated one from the Materials Project"}, "values": {"plasma_frequency_eV": 4.77, "rms_fermi_velocity_1e5_m_per_s": 8.75, "resistivity_times_mean_free_path_1e-16_ohm_m2": 19.8, "lowest_plasma_frequency_eV": 2.37, "highest_plasma_frequency_eV": 5.59, "resistivity_times_mean_free_path_along_best_axis_1e-16_ohm_m2": 14.7, "resistivity_times_mean_free_path_along_worst_axis_1e-16_ohm_m2": 64.2}, "ground_state": {"method": "r²SCAN", "program": "dft", "energy_above_hull_meV_per_atom": 0, "magnetic_order": "none"}, "notes_on_the_results": {"notes": ["The plasma frequency is 5.59 eV in the ab plane and 2.37 along c, with a root mean square of 4.77. On their own k-mesh, these sums have 0.22 states per eV and atom at the Fermi level.", "The resistivity times λ is 14.7 × 10⁻¹⁶ Ω m² in the ab plane and 64.2 along c, with a harmonic mean of 19.8.", "A check of the slopes at some points suggests that the interpolation makes the plasma frequency about 6% too low."]}, "run_times": {"this_property": ["r²SCAN single point with band energies (10 atoms, 256 k-points, bands at 50 k-points): 29 s on 4 vCPUs (AMD EPYC).", "r²SCAN single point with band energies, 18 runs (10 atoms, 256 k-points): from 15 s (bands at 105 k-points) to 78 s (bands at 1,984 k-points) on 16 vCPUs (AMD EPYC), summing to 15 min.", "BoltzTraP2, band interpolation and Boltzmann transport, 5 runs (10 atoms, 4 bands): from 7 s (50 irreducible k-points) to 25 s (1,672 irreducible k-points) on 4 vCPUs (AMD EPYC), summing to 60 s.", "BoltzTraP2, band interpolation and Boltzmann transport, 2 runs (10 atoms, 4 bands): 1.9 min (4,464 irreducible k-points) and 22 min (11,904 irreducible k-points) on 32 vCPUs.", "Together these used 17 vCPU-hours."]}}